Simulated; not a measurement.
{"formula": "BaTa2O6", "space_group": "P-31m", "property": "point defect", "of": {"defect": "K on Ba's site"}, "method": {"name": "DD-RSH-CAM supercell at one k-point, with the atoms held where r²SCAN left them after a search in PBEsol, and corrected for its size", "program": "VASP 6.6.1, with our DFT code for the band gap and the permittivities, and pydefect 0.10.1 for the correction", "known_error": "Four deep acceptors' levels were 0.4 to 1.2 eV deeper than measured."}, "notes": ["Charges from +1 to −1 were calculated, in a supercell of 72 atoms whose images lie 10.7 Å apart. There, at one mean-value k-point, away from Γ, VASP relaxed nine defect structures with PBEsol, and then, with r²SCAN, the best at each charge that the defect held. A relaxation stops, often at its first step in the second functional, once it is predicted to gain under 4 meV more in the first or 8 meV in the second, and that gain is counted. One that runs out of steps may have up to 50 meV left. The size correction (after Kumagai and Oba) uses a static permittivity of 9.5 to 18.3 by axis.", "This K has no valence electron left to give once the defect's charge is −1, so at +1 the further holes are on the host's atoms. Only the nearest neighbours are listed, so longer bonds may be left out.", "The remaining notes are on the crystal's structure and ground state.", "In a wide-gap oxide of Ti, V, Nb, Ta, Mo or W, the gap in r²SCAN is typically 0 to 15% below the measured edge of absorption, by our tests."], "caution": "Some of these results are doubtful; see the notes after them.", "structure": {"cell": {"a": 5.351, "c": 5.679}, "sites": [["Ba", "1a", 0, 0, 0], ["Ta", "2d", "1/3", "2/3", 0.5], ["O", "6k", 0.3953, 0, 0.303]], "relaxed_in": "r²SCAN", "starting_structure": "a calculated one from the Alexandria database"}, "values": {"host_band_gap_eV": 7.63, "stable_charges": [1, 0, -1], "transition_levels": [{"charges": "+1/0", "above_valence_band_eV": 1.89, "below_conduction_band_eV": 5.73}, {"charges": "0/-1", "above_valence_band_eV": 1.96, "below_conduction_band_eV": 5.67}]}, "ground_state": {"method": "r²SCAN", "program": "our DFT code", "energy_above_hull_meV_per_atom": 17, "magnetic_order": "none"}, "notes_on_the_results": {"notes": ["VASP then ran DD-RSH-CAM on four of the defect's structures and on the perfect cell, with the atoms held. Those are the states that were stable in r²SCAN or might become so, and the hybrid hasn't tested any other charge. The valence-band top is the perfect cell's highest level, moved by r²SCAN's step from its k-point to the true top, and the gap of 7.6 eV is DD-RSH-CAM's by our DFT code. These values leave out spin–orbit coupling, which narrows the ground state's gap by 0.05 eV. DD-RSH-CAM's share of exact exchange falls from 100% at short range to 27% at long range, which is the inverse of the crystal's electronic permittivity, and is half way between at 0.4 Å. Where a band edge is made of d levels whose shell isn't full, DD-RSH-CAM's gap can be far too wide: by 1 to 3 eV in the monoxides from MnO to NiO (Liu et al., 2020, J. Phys.: Condens. Matter 32, 015502). In our tests it is 0.7 eV too wide in TiO₂, whose shell is empty, and in LiCoO₂, whose cobalt has no moment, it is 6.5 eV where HSE06 gives 4.2.", "As the Fermi level rises through the gap, the defect's charge goes from +1 to 0, then −1. (+1/0) lies 1.89 eV above the valence-band top and 5.73 eV below the conduction-band bottom. (0/−1) lies 1.96 eV above the valence-band top and 5.67 eV below the conduction-band bottom.", "Counting from the valence-band top, the study from r²SCAN's energies, in HSE06's gap of 5.9 eV, has (+1/0) unsettled at 0.11 eV; (0/−1) at 1.04 eV. That puts (0/−1) 4.89 eV below HSE06's conduction-band bottom. That study's energy at a charge of 0 isn't plain r²SCAN's, whose self-interaction tends to spread a carrier. The trapped hole's energy is taken from its orbital, as calculated in the same structure without that carrier.", "At a charge of −1, it has 6 O at 2.77 Å, where Ba had 6 O at 2.73 Å. At a charge of 0, with one unpaired electron and 88% of the atoms' spin on two O, it has 6 O at 2.74 to 2.92 Å, where Ba had 6 O at 2.73 Å. At a charge of +1, it has 5 O at 2.67 to 2.76 Å, where Ba had 6 O at 2.73 Å (of which 1 O is now 3.28 Å away), and two O have formed a bond of 1.55 Å.", "With self-interaction taken out, the study in r²SCAN traps a hole 1.04 eV from the valence-band top, at a charge of 0. Methods can differ by half an eV or more on such a carrier, even on one structure.", "The charge 0 is stable by only 0.04 eV, which is within this method's error, so it may not be stable at all. In the study in r²SCAN, the last hole at a charge of +1 is bound hardly more deeply, if at all, than one that traps itself in the perfect crystal, which gains 0.75 eV with its self-interaction avoided. So it may belong or pass to the host, and that charge may not be stable.", "The remaining notes are on the crystal's structure and ground state.", "The crystal lies 17 meV per atom above another structure of this formula, one built by analogy with a form of BaNb₂O₆, in space group Pbam."]}, "run_times": {"this_property": ["Our DFT code, r²SCAN DFPT permittivity and Born charges with their ground state (9 atoms, 81 k-points, further k-points of its own for the field's response): 15 s on 4 vCPUs (AMD EPYC).", "Our DFT code, RPA@r²SCAN dielectric matrix at one q-point with its ground state (9 atoms, 3 k-points, 1,264 empty bands, 150 eV screening cutoff): 6 s on 16 vCPUs (AMD EPYC).", "Our DFT code, DD-RSH-CAM single point (9 atoms, 4×4×4 k-mesh): 9 s on 16 vCPUs (AMD EPYC).", "Our DFT code, DD-RSH-CAM's screened stand-in single point with band energies (9 atoms, 4×4×4 k-mesh, bands at 5 k-points): 29 s on 16 vCPUs (AMD EPYC).", "Our DFT code, r²SCAN single point (9 atoms, 81 k-points): 4 s on 4 vCPUs (AMD EPYC 9R45).", "Our DFT code, HSE06 single point with band energies (9 atoms, 4×4×4 k-mesh, bands at 5 k-points): 67 s on 16 vCPUs (Intel Xeon).", "Our DFT code, r²SCAN single point with band energies (9 atoms, 180 k-points, bands at 4 k-points): 8 s on 4 vCPUs (Intel Xeon 6975P-C).", "Our DFT code, r²SCAN DFPT Γ-point phonons, permittivity and Born charges with their ground state (9 atoms, 81 k-points, further k-points of its own for the field's response): 13 s on 16 vCPUs (AMD EPYC).", "pydefect, finite-size charge corrections, 13 runs: 2 to 4 s each on 4 vCPUs, summing to 37 s.", "Its runs, timed or not, include those on the perfect crystal, and the semilocal search for the defect's structures."]}}